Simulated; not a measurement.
{"formula": "ScMn2B2", "space_group": "I4/mmm", "property": "optical response and colour of a metal", "method": {"name": "r²SCAN", "program": "dft", "known_error": "In our tests on 21 metals, its reflectance near 633 nm missed the measured one by 4 percentage points in the median, but by 19 to 28 in copper, TiN and AuAl₂, and in an earlier test by 38 in VN."}, "notes": ["The spectrum is that of independent particles, without local fields or spin–orbit coupling. The free electrons' damping isn't calculated, but taken as 0.1 eV. The transitions between bands are smeared by 0.1 eV, and their lifetimes, which would smooth peaks and dips, are left out.", "A reflectance is a flat surface's at normal incidence, and the colour is that of its mirror reflection in daylight. They and ε are means over polarisations. The film is free-standing and has that mean ε, and the sunlight is AM1.5G. The sphere is far smaller than the wavelength, and a value for a range is a mean over photon energy. The dip is the lowest clear local minimum from 390 to 750 nm, and its place is only rough.", "These are the figures of the magnetic order that is given, and can change much with that order. The plasma energy and colour can be far off if the moments are false.", "The lowest plasmon is taken as the first energy at which ε₁ rises through zero with an ε₂ under 2, or under 5 if that zero is sharp. The strongest peak of energy loss can lie far higher. Over 8 eV ε₁ often grazes zero, so the plasmon can be many eV wide, and another zero could have counted. Its energy hasn't been tested against measurement.", "The remaining notes are on the crystal's structure and ground state.", "r²SCAN can give a metal moments that are too large, or that the real one lacks, and can choose the wrong order."], "structure": {"cell": {"a": 3.448, "c": 9.24}, "sites": [["Sc", "2a", 0, 0, 0], ["Mn", "4d", 0, 0.5, 0.25], ["B", "4e", 0, 0, 0.4034]], "relaxed_in": "r²SCAN", "starting_structure": "a calculated one, made by putting other elements into a structure from the Materials Project or the Crystallography Open Database and relaxing it with the learned potential PET-OMat"}, "values": {"unscreened_plasma_energy_of_free_electrons_eV": 3.77, "least_unscreened_plasma_energy_over_polarisations_eV": 2.32, "polarisation_of_plasmon_and_onset": "across c", "lowest_plasmon_eV": 18.92, "interband_onset_eV": null, "reflectance_percent": {"450 nm": 57, "550 nm": 57, "633 nm": 54, "650 nm": 54}, "permittivity_at_633_nm": {"ε1": 14, "ε2": 28}, "dip_in_reflectance": {"wavelength_nm": 400, "reflectance_percent": 50}, "interband_ε2": {"0.5 eV": 48, "0.75 eV": 28, "1 eV": 21, "1.25 eV": 19, "1.5 eV": 17, "2 eV": 29, "3 eV": 16, "5 eV": 7.5}, "colour_CIELAB": {"L*": 80, "a*": -1, "b*": 1, "C*": 1}, "sunlight_absorbed_by_an_opaque_piece_percent": 46, "daylight_through_a_10_nm_film_percent": 15, "width_of_hyperbolic_range_eV": 0.0, "absorption_of_a_small_sphere_in_water_um2_per_um3": {"400 to 700 nm": 11, "700 to 1350 nm": 4.8}, "mean_interband_ε2_from_800_to_2500_nm": 25}, "ground_state": {"method": "r²SCAN", "program": "dft", "energy_above_hull_meV_per_atom": 53, "magnetic_order": "antiferromagnetic"}, "notes_on_the_results": {"notes": ["The free electrons' plasma energy is 3.77 eV (4.3 across c and 2.3 along c). The plasmon is given for light polarised across c, where the crystal conducts best. That polarisation's ε₁ first rises through zero at 1.05 eV, but with an ε₂ of 23 that is too damped to count as a plasmon. The lowest zero that is sharp, or has little loss, is the plasmon at 18.92 eV.", "Up to 8 eV, the mean ε₂ of the transitions between bands has local peaks of 48 at 0.5 eV and 31 at 2.1 eV. For light polarised across c, the ε₂ of the transitions between bands is already over 1 at 0.3 eV, the lowest energy that is looked at, so no onset is given. A clear window, in which it stays under 1 just above the plasmon, is looked for only where the plasmon lies under 5 eV.", "The absorption of a small sphere of it in water has no strong, clear peak between 0.5 and 5 eV, but rises to 65 μm² per μm³ by 5 eV. The sphere's plasmon needs ε₁ near −3.5 and a small ε₂.", "From 0.3 eV, the lowest energy that is looked at, to 1.05 eV, ε₁ is negative for one polarisation and positive for another, and that is the widest of several such stretches. But to count as hyperbolic it has to be larger in size than ε₂ in both, and no such range is 0.05 eV wide. Within that stretch it comes nearest at 0.36 eV, where ε is −67 + 66i across c and 29 + 29i along c."]}, "run_times": {"this_property": ["r²SCAN single point with independent-particle optics (5 atoms, 1,600 k-points, 800-point k-mesh for the optics, 58 bands, k·p interpolation between the k-points, spin-polarised): 61 s on 4 vCPUs (AMD EPYC)."]}}